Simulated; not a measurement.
{"formula": "NiGaF6", "space_group": "R-3", "property": "band gap and magnetic moments under pressure", "method": {"name": "r²SCAN+U (U = 2.4 eV on Ni), from cells of slightly less and more volume with the shape and atoms relaxed, at 0 K", "program": "dft", "known_error": "In our tests of r²SCAN on nine mostly stiff crystals without moments, the gap's dE/d ln V was on average 1.0 eV from the measured one and its dE/dP 7 meV per GPa, though a soft crystal's error per GPa can be many times that, and those tests say nothing of a magnet's slopes."}, "notes": ["The remaining notes are on the crystal's structure and ground state.", "In our tests on five chlorides and bromides, the gap in r²SCAN with a U was up to 1.5 eV too narrow. We have tested no fluoride, whose gap may be several eV too narrow.", "r²SCAN+U can choose the wrong magnetic order, or give one to a crystal that really has none."], "caution": "Some of these results are doubtful; see the notes after them.", "values": {"gap_slope_with_pressure_meV_per_GPa": -4.4, "gap_slope_with_log_volume_eV": 0.18, "least_direct_gap_slope_with_log_volume_eV": 0.24, "log_moment_slope_with_log_volume": -0.02, "hydrostatic_bulk_modulus_GPa": 41.1}, "structure": {"cell": {"a": 4.913, "c": 13.057}, "sites": [["Ni", "3a", 0, 0, 0], ["Ga", "3b", 0, 0, 0.5], ["F", "18f", -0.0007, 0.3722, 0.7502]], "relaxed_in": "r²SCAN+U (U = 2.4 eV on Ni)", "starting_structure": "a calculated one, made by putting other elements into a structure from the Materials Project or the Crystallography Open Database and relaxing it with the learned potential PET-OMat"}, "ground_state": {"method": "r²SCAN+U", "program": "dft", "energy_above_hull_meV_per_atom": 31, "band_gap_eV": 1.7, "magnetic_order": "antiferromagnetic"}, "notes_on_the_results": {"notes": ["With 2% less and more volume (steps of 0.02 in ln V), and the shape and atoms relaxed, in the same magnetic order, the pressure changes by +0.87 and −0.77 GPa, which is a bulk modulus of 41.1 GPa. Each 1% of volume changes a by 0.50% and c by 0.00%.", "The r²SCAN+U gap changes by −4 meV when squeezed and by +3 meV when stretched, so dE/d ln V is 0.18 eV and dE/dP is −4.4 meV per GPa.", "The least direct gap changes by −5 meV when squeezed and by +5 meV when stretched, so its dE/d ln V is 0.24 eV and its dE/dP is −5.9 meV per GPa.", "The integral of the spin density's size, which is 0.38 μB per atom, changes by +0.04% when squeezed and by −0.04% when stretched, so d ln m/d ln V is −0.02.", "A slope of under 1 eV in the volume is within the method's error, so even its sign is unsure."]}, "run_times": {"this_property": ["r²SCAN+U relaxation in a fixed cell, 5 runs (16 atoms, 256 k-points, spin-polarised): from 12 s (1 step) to 19 s (4 steps) on 16 vCPUs (AMD EPYC), summing to 77 s.", "r²SCAN+U single point with band energies, 3 runs (16 atoms, 256 k-points, bands at 32 k-points, spin-polarised): 9 to 11 s each on 16 vCPUs (AMD EPYC), summing to 30 s.", "Together these used 29 vCPU-minutes."]}}